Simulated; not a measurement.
{"formula": "InAsSe3", "space_group": "Cmc2_1", "property": "point defect", "of": {"defect": "Se on As's site"}, "method": {"name": "HSE06 supercell at one k-point, with the atoms held where r²SCAN+rVV10 left them after a search in PBEsol, and corrected for its size", "program": "VASP 6.6.1, with our DFT code for the band gap and the permittivities, and pydefect 0.10.1 for the correction"}, "notes": ["Charges from +1 to −1 were calculated, in a supercell of 50 atoms whose images lie 10.1 Å apart. There, at one mean-value k-point, away from Γ, VASP relaxed eleven defect structures with PBEsol, and then, with r²SCAN+rVV10, the best at each charge that the defect held. A relaxation stops, often at its first step in the second functional, once it is predicted to gain under 4 meV more in the first or 8 meV in the second, and that gain is counted. One that runs out of steps may have up to 50 meV left. The size correction (after Kumagai and Oba) uses a static permittivity of 11 to 65 by axis.", "Only the nearest neighbours are listed, so longer bonds may be left out."], "caution": "The crystal's structure or ground state is in some doubt; see the notes after the results.", "structure": {"cell": {"a": 3.855, "b": 19.414, "c": 6.598}, "sites": [["In", "4a", 0, 0.162, 0], ["As", "4a", 0, 0.3522, 0.0001], ["Se", "4a", 0, 0.0791, 0.3424], ["Se", "4a", 0, 0.2502, 0.6535], ["Se", "4a", 0, 0.4164, 0.3236]], "relaxed_in": "r²SCAN+rVV10", "starting_structure": "a calculated one from the Alexandria database"}, "values": {"host_band_gap_eV": 1.22, "stable_charges": [1, -1], "further_charges_may_be_stable": true, "transition_levels": [{"charges": "+1/-1", "above_valence_band_eV": 0.62, "below_conduction_band_eV": 0.6}]}, "ground_state": {"method": "r²SCAN+rVV10", "program": "our DFT code", "energy_above_hull_meV_per_atom": 4, "magnetic_order": "none"}, "notes_on_the_results": {"notes": ["VASP then ran HSE06 on three of the defect's structures and on the perfect cell, with the atoms held. Those are the states that were stable in r²SCAN or might become so, and the hybrid hasn't tested any other charge. The valence-band top is the perfect cell's highest level, moved by r²SCAN's step from its k-point to the true top, and the gap of 1.2 eV is HSE06's by our DFT code.", "As the Fermi level rises through the gap, the defect's charge goes from +1 to −1. (+1/−1) lies 0.62 eV above the valence-band top and 0.60 eV below the conduction-band bottom. It takes more than one electron at once, but there the charge 0 lies 0.04 eV higher, so near that a negative U isn't shown.", "Counting from the valence-band top, the study from r²SCAN+rVV10's energies, in the same gap, has (+1/−1) at 0.63 eV.", "At a charge of +1, it has 6 Se at 2.48 to 2.99 Å, where As had 6 Se at 2.47 to 3.03 Å. At a charge of −1, it has 2 Se at 2.39 Å, where As had 5 Se at 2.47 to 2.95 Å (of which 3 Se are now 3.23 to 3.35 Å away), and lies 0.4 Å off the site, and one Se atom has moved 0.8 Å away from the defect's site.", "The remaining notes are on the crystal's structure and ground state.", "The crystal's relaxation moved far from the starting structure.", "At its size, the gap in r²SCAN+rVV10 is typically 20 to 40% too narrow, by our tests, and can be under half the real one."], "on_the_method": {"known_error": "This sort of defect wasn't checked systematically, but donors' levels deeper than 0.1 eV were 0.3 eV from measured ones on average, and anion vacancies' 0.5 eV."}}, "run_times": {"this_property": ["Our DFT code, r²SCAN single point, 2 runs (10 atoms): 11 s (36 k-points) and 25 s (144 k-points) on 4 vCPUs (AMD EPYC).", "Our DFT code, r²SCAN single point with band energies, 3 runs (10 atoms, 36 k-points): from 12 s (bands at 35 k-points) to 18 s (bands at 66 k-points) on 4 vCPUs (AMD EPYC), summing to 42 s.", "Our DFT code, HSE06 single point with band energies (10 atoms, 80 k-points, bands at 6 k-points): 5.1 min on 16 vCPUs (Intel Xeon).", "Our DFT code, r²SCAN single point with band energies (10 atoms, 135 k-points, bands at 4 k-points): 14 s on 4 vCPUs (Intel Xeon).", "Our DFT code, r²SCAN DFPT Γ-point phonons, permittivity and Born charges with their ground state (10 atoms, 135 k-points, 600-point k-mesh for the density and further k-points of its own for the field's response): 2.2 min on 16 vCPUs (Intel Xeon).", "pydefect, finite-size charge corrections, 12 runs: 2 to 3 s each on 4 vCPUs, summing to 28 s.", "Its runs, timed or not, include those on the perfect crystal, and the semilocal search for the defect's structures."]}}